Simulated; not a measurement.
{"formula": "Li8Sb2S", "space_group": "Immm", "property": "electric field gradients and quadrupole couplings", "method": {"name": "r²SCAN", "program": "dft", "known_error": "In our tests on 74 crystals, 83 quadrupole couplings of various elements lay typically 10% from the measured ones, and within 25% four times in five, though small ones can be far off."}, "notes": ["The gradients are for atoms at rest. Vzz is the tensor's principal value of largest size. A coupling is the size of eQVzz/h, for the isotope's tabulated quadrupole moment Q (Stone, IAEA, INDC(NDS)-0833, 2021). A site's number counts its element's sites in the structure's order.", "Spin–orbit coupling is left out, which can move the gradients at and beside Sb. In our tests it moved some heavy elements' by next to nothing, and Bi's in Bi₂Se₃ by over half."], "caution": "The crystal's structure or ground state is in some doubt; see the notes after the results.", "values": {"sites": {"Li1": {"Vzz_1e21_V_per_m2": -0.103, "asymmetry": 0.27, "isotope": "7Li", "quadrupole_coupling_size_MHz": 0.1, "highest_NQR_line_MHz": 0.05}, "Li2": {"Vzz_1e21_V_per_m2": 0.1, "asymmetry": 0.04, "isotope": "7Li", "quadrupole_coupling_size_MHz": 0.096, "highest_NQR_line_MHz": 0.048}, "Li3": {"Vzz_1e21_V_per_m2": 0.094, "asymmetry": 0.3, "isotope": "7Li", "quadrupole_coupling_size_MHz": 0.091, "highest_NQR_line_MHz": 0.046}, "Sb": {"Vzz_1e21_V_per_m2": -5.47, "asymmetry": 0.02, "Vzz_axis": "along a", "isotope": "121Sb", "quadrupole_coupling_size_MHz": 71.8, "highest_NQR_line_MHz": 21.5}, "S": {"Vzz_1e21_V_per_m2": 2.81, "asymmetry": 0.3, "isotope": "33S", "quadrupole_coupling_size_MHz": 4.72, "highest_NQR_line_MHz": 2.4}}}, "structure": {"cell": {"a": 4.619, "b": 5.983, "c": 14.077}, "sites": [["Li", "4g", 0, 0.2463, 0], ["Li", "4i", 0, 0, 0.2082], ["Li", "8l", 0, 0.2527, 0.3651], ["Sb", "4j", 0.5, 0, 0.3285], ["S", "2b", 0, 0.5, 0.5]], "relaxed_in": "r²SCAN", "starting_structure": "a calculated one from the Alexandria database"}, "ground_state": {"method": "r²SCAN", "program": "dft", "energy_above_hull_meV_per_atom": 51, "magnetic_order": "none"}, "notes_on_the_results": {"notes": ["By Löwdin's projections, Sb's p orbital along the axis of Vzz holds 1.67 electrons, and the two across it 1.63 each on average. These counts move charge from anions to cations, so they compare only between sites with like neighbours, and to about 0.03 electron. In our tests an imbalance of under 0.2 electron followed the gradient poorly.", "The remaining notes are on the crystal's structure and ground state.", "Learned potentials relaxed some other structures of this formula and put them higher, and DFT didn't calculate them, so one may still be lower.", "Without spin–orbit coupling, a narrow gap in r²SCAN of a compound of Sb, Te, Hg or Tl can be too wide as well as too narrow."]}, "run_times": {"this_property": ["r²SCAN single point with electric field gradients (11 atoms, 200 k-points): 19 s on 4 vCPUs (Intel Xeon).", "r²SCAN single point (11 atoms, 200 k-points): 21 s on 4 vCPUs (Intel Xeon).", "Together these used 2.7 vCPU-minutes."]}}